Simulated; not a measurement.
{"formula": "GdVO3", "space_group": "P-1", "property": "Bader charges", "method": {"name": "r²SCAN+U (U = 1 eV on V), with Bader's analysis of the density", "program": "our DFT code", "known_error": "In our tests on over 100 crystals, our DFT code's and VASP's mean charges of an element differed by 0.01 e in the median, and by about 0.3 e at most, in perchlorates, where our DFT code's match a calculation with all the electrons."}, "notes": ["A Bader charge is not an oxidation state: in a salt it's usually smaller, and in an alloy it also counts how the atoms share the space.", "Our own script averages the atoms' charges, and gives any maximum of the density on a bond between two like atoms of a non-metal or metalloid to those atoms.", "The remaining notes are on the crystal's structure and ground state.", "In our tests on oxides, the gap in r²SCAN with a U missed measured ones by 0.5 eV on average, and was about as often too wide as too narrow.", "r²SCAN+U can choose the wrong magnetic order, or give one to a crystal that really has none.", "With a U, an order of the d orbitals can distort a crystal far more than it really does."], "caution": "The crystal's structure or ground state is in some doubt; see the notes after the results.", "values": {"mean_charges_e": {"Gd": 2.11, "V": 1.94, "O": -1.35}, "mean_basin_volumes_Å3": {"Gd": 14.6, "V": 8.3, "O": 13.3}}, "structure": {"cell": {"a": 5.391, "b": 5.445, "c": 5.753, "alpha": 117.46, "beta": 90.48, "gamma": 118.72}, "sites": [["Gd", "2i", 0.135, 0.2639, 0.3966], ["V", "2i", 0.338, 0.6882, 0.0302], ["O", "2i", 0.0626, 0.7679, 0.2317], ["O", "2i", 0.2886, 0.814, 0.768], ["O", "2i", 0.466, 0.5248, 0.2322]], "relaxed_in": "r²SCAN+U (U = 1 eV on V)", "starting_structure": "a calculated one from the Open Quantum Materials Database"}, "ground_state": {"method": "r²SCAN+U", "program": "our DFT code", "energy_above_hull_meV_per_atom": 163, "magnetic_order": "ferrimagnetic", "kind_of_order_is_decided_in_this_method": false}, "notes_on_the_results": {"notes": ["The remaining notes are on the crystal's structure and ground state.", "The crystal's relaxation began in space group R-3 with 10 atoms in the primitive cell, and didn't keep that symmetry.", "The crystal lies 163 meV per atom above another structure of this formula, one from the Materials Project in space group Pnma.", "The magnetic order is undecided, since the lowest states are too close to rank with confidence.", "The gap depends on the order: in r²SCAN+U and on the same k-points, another state, with opposed spins and no net moment, has a gap that is 0.20 eV wider."]}, "run_times": {"this_property": ["Our DFT code, r²SCAN+U single point with Bader charges (20 atoms, 150 k-points, spin-polarised): 90 s on 16 vCPUs (AMD EPYC)."]}}